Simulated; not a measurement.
{"formula": "Ta3WCr8", "space_group": "P3m1", "property": "optical response and colour of a metal", "method": {"name": "r²SCAN", "program": "dft", "known_error": "In our tests on 21 metals, its reflectance near 633 nm missed the measured one by 4 percentage points in the median, but by 19 to 28 in copper, TiN and AuAl₂, and in an earlier test by 38 in VN."}, "notes": ["The spectrum is that of independent particles, without local fields or spin–orbit coupling. The free electrons' damping isn't calculated, but taken as 0.1 eV. The transitions between bands are smeared by 0.1 eV, and their lifetimes, which would smooth peaks and dips, are left out.", "A reflectance is a flat surface's at normal incidence, and the colour is that of its mirror reflection in daylight. They and ε are means over polarisations. The film is free-standing and has that mean ε, and the sunlight is AM1.5G. The sphere is far smaller than the wavelength, and a value for a range is a mean over photon energy.", "The lowest plasmon is taken as the first energy at which ε₁ rises through zero with an ε₂ under 2, or under 5 if that zero is sharp. The strongest peak of energy loss can lie far higher. Over 8 eV ε₁ often grazes zero, so the plasmon can be many eV wide, and another zero could have counted. Its energy hasn't been tested against measurement.", "The remaining notes are on the crystal's structure and ground state.", "r²SCAN puts the magnetic metals Cr, Fe and Co too low in energy beside many of their compounds, so one that has been made can seem unstable, most of all where that element is among its competing phases."], "structure": {"cell": {"a": 4.849, "c": 7.947}, "sites": [["Ta", "1a", 0, 0, 0], ["Ta", "1a", 0, 0, 0.3829], ["Ta", "1b", "1/3", "2/3", 0.5053], ["W", "1b", "1/3", "2/3", 0.8854], ["Cr", "1c", "2/3", "1/3", 0.4444], ["Cr", "1c", "2/3", "1/3", 0.9418], ["Cr", "3d", 0.4965, 0.5035, 0.1919], ["Cr", "3d", 0.8365, 0.1635, 0.6946]], "relaxed_in": "r²SCAN", "starting_structure": "a calculated one from the Alexandria database"}, "values": {"unscreened_plasma_energy_of_free_electrons_eV": 2.94, "polarisation_of_plasmon_and_onset": "none, as they are those of the mean ε", "lowest_plasmon_eV": 22.32, "interband_onset_eV": null, "reflectance_percent": {"450 nm": 64, "550 nm": 61, "633 nm": 60, "650 nm": 59}, "permittivity_at_633_nm": {"ε1": 12, "ε2": 37}, "interband_ε2": {"0.5 eV": 90, "0.75 eV": 60, "1 eV": 37, "1.25 eV": 36, "1.5 eV": 35, "2 eV": 37, "3 eV": 26, "5 eV": 15}, "colour_CIELAB": {"L*": 82, "a*": 0, "b*": -2, "C*": 2}, "sunlight_absorbed_by_an_opaque_piece_percent": 39, "daylight_through_a_10_nm_film_percent": 10, "width_of_hyperbolic_range_eV": 0.0, "absorption_of_a_small_sphere_in_water_um2_per_um3": {"400 to 700 nm": 7.5, "700 to 1350 nm": 3.3}, "mean_interband_ε2_from_800_to_2500_nm": 49}, "ground_state": {"method": "r²SCAN", "program": "dft", "energy_above_hull_meV_per_atom": 147, "magnetic_order": "none"}, "notes_on_the_results": {"notes": ["The free electrons' plasma energy is 2.94 eV (2.9 across c and 3.0 along c). The mean ε₁ first rises through zero at 0.42 eV, but with an ε₂ of 106 that is too damped to count as a plasmon. The lowest zero that is sharp, or has little loss, is the plasmon at 22.32 eV.", "The mean ε₂ of the transitions between bands is already over 1 at 0.3 eV, the lowest energy that is looked at, so no onset is given. A clear window, in which it stays under 1 just above the plasmon, is looked for only where the plasmon lies under 5 eV.", "At 633 nm, depending on the polarisation, it reflects 60% across c and 58% along c, a contrast of 2 points.", "The absorption of a small sphere of it in water has no strong, clear peak between 0.5 and 5 eV, but rises to 35 μm² per μm³ by 5 eV. The sphere's plasmon needs ε₁ near −3.5 and a small ε₂.", "From 0.56 eV to 0.74 eV, ε₁ is negative for one polarisation and positive for another, and that is the widest of several such stretches. But to count as hyperbolic it has to be larger in size than ε₂ in both, and no such range is 0.05 eV wide. Within that stretch it comes nearest at 0.63 eV, where ε is −9.3 + 86i across c and 8.4 + 83i along c."]}, "run_times": {"this_property": ["r²SCAN single point with independent-particle optics (12 atoms, 450 k-points, 195 bands, k·p interpolation between the k-points): 2.4 min on 4 vCPUs (AMD EPYC)."]}}